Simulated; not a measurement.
{"series": "α-In₂Se₃-type In₂S₃ (fourfold side down) on α-In₂Se₃-type In₂S₃ (fourfold side up), antiparallel", "what_changes": "the biaxial strain", "about": "These values are gathered from the members' own records, and the series may have further members that aren't given here. A pair of members is compared in the methods that have both. The methods disagree on it if two put it in opposite orders, each by more than any stated margin, and it's otherwise too close to tell if one is within that margin. Signs are counted likewise. A percentage is null where the mean size is within the margin. Agreement between methods doesn't show that they're right.", "quantities": [{"quantity": "the size of the change in the potential's step between the two hollow stackings, in mV", "methods_and_checks": ["Plane-wave PAW DFT in VASP, for free-standing layers with static nuclei, each in its method's own structure. Any values in HSE06 or the RPA are instead single points on the r²SCAN+rVV10 structures. Each layer's type of structure is assumed, and it may never have been made in that form. r²SCAN+rVV10's steps are 10% off measured ones in bilayers and 20% in thicker stacks, for BN and dichalcogenides. It puts MoS₂'s above those of WS₂, MoSe₂ and WSe₂, where the one study of all four puts it lowest. Barriers, binding energies and gaps weren't checked against measurements, and the one wall's width that was is 51% too large. "], "members": [{"member": "−4% strain", "note": "Its own record lists a doubt.", "r²SCAN+rVV10": 4.8, "LDA": 16.1, "HSE06-D3(BJ)": 6.9}, {"member": "−2% strain", "note": "Its own record lists a doubt.", "r²SCAN+rVV10": 17.3, "LDA": 3.8, "HSE06-D3(BJ)": 20.5}, {"member": "0% strain", "note": "Its own record lists a doubt.", "r²SCAN+rVV10": 39.1, "LDA": 18.4, "HSE06-D3(BJ)": 44.6}, {"member": "+2% strain", "note": "Its own record lists a doubt.", "r²SCAN+rVV10": 76.6, "LDA": 64.8, "HSE06-D3(BJ)": 83.7}, {"member": "+4% strain", "r²SCAN+rVV10": 135.8, "LDA": 139.5, "HSE06-D3(BJ)": 146.5}], "agreement": {"margin": 1.0, "all methods": {"on_each_member's_sign": {"disagree": 0, "too_close_to_tell": 1}, "on_each_pair's_order": {"agree": 9, "disagree": 1}}, "LDA against r²SCAN+rVV10": {"on_each_member's_sign": {"agree": 5, "disagree": 0}, "on_each_pair's_order": {"agree": 9, "disagree": 1}, "mean_difference": -6.2, "mean_absolute_difference_as_percent_of_the_mean_size": 22.3, "mean_absolute_difference_in_changes_between_members_as_percent_of_their_mean_size": 25.3}, "HSE06-D3(BJ) against r²SCAN+rVV10": {"on_each_member's_sign": {"agree": 5, "disagree": 0}, "on_each_pair's_order": {"agree": 10, "disagree": 0}, "mean_difference": 5.72, "mean_absolute_difference_as_percent_of_the_mean_size": 10.5, "mean_absolute_difference_in_changes_between_members_as_percent_of_their_mean_size": 6.6}}}, {"quantity": "the barrier to sliding out of the lower hollow, in meV per cell"}, {"quantity": "the binding energy, in meV/Å²"}, {"quantity": "the spacing in the lower hollow, in Å", "methods_and_checks": ["Plane-wave PAW DFT in VASP, for free-standing layers with static nuclei, each in its method's own structure. Any values in HSE06 or the RPA are instead single points on the r²SCAN+rVV10 structures. Each layer's type of structure is assumed, and it may never have been made in that form. r²SCAN+rVV10's steps are 10% off measured ones in bilayers and 20% in thicker stacks, for BN and dichalcogenides. It puts MoS₂'s above those of WS₂, MoSe₂ and WSe₂, where the one study of all four puts it lowest. Barriers, binding energies and gaps weren't checked against measurements, and the one wall's width that was is 51% too large. "], "members": [{"member": "−4% strain", "note": "Its own record lists a doubt.", "r²SCAN+rVV10": 3.088, "LDA": 2.89}, {"member": "−2% strain", "note": "Its own record lists a doubt.", "r²SCAN+rVV10": 3.06, "LDA": 2.867}, {"member": "0% strain", "note": "Its own record lists a doubt.", "r²SCAN+rVV10": 3.029, "LDA": 2.815}, {"member": "+2% strain", "note": "Its own record lists a doubt.", "r²SCAN+rVV10": 2.983, "LDA": 2.777}, {"member": "+4% strain", "r²SCAN+rVV10": 2.931, "LDA": 2.718}], "agreement": {"margin": 0.005, "all methods": {"on_each_member's_sign": {"agree": 5, "disagree": 0}, "on_each_pair's_order": {"agree": 10, "disagree": 0}}, "LDA against r²SCAN+rVV10": {"on_each_member's_sign": {"agree": 5, "disagree": 0}, "on_each_pair's_order": {"agree": 10, "disagree": 0}, "mean_difference": -0.205, "mean_absolute_difference_as_percent_of_the_mean_size": 6.8, "mean_absolute_difference_in_changes_between_members_as_percent_of_their_mean_size": 14.6}}}, {"quantity": "the gap in the hollow that is lower in r²SCAN+rVV10, in eV", "methods_and_checks": ["Plane-wave PAW DFT in VASP, for free-standing layers with static nuclei, each in its method's own structure. Any values in HSE06 or the RPA are instead single points on the r²SCAN+rVV10 structures. Each layer's type of structure is assumed, and it may never have been made in that form. r²SCAN+rVV10's steps are 10% off measured ones in bilayers and 20% in thicker stacks, for BN and dichalcogenides. It puts MoS₂'s above those of WS₂, MoSe₂ and WSe₂, where the one study of all four puts it lowest. Barriers, binding energies and gaps weren't checked against measurements, and the one wall's width that was is 51% too large. "], "members": [{"member": "−4% strain", "note": "Its own record lists a doubt.", "r²SCAN+rVV10": 1.361, "LDA": 0.861, "HSE06": 1.837}, {"member": "−2% strain", "note": "Its own record lists a doubt.", "r²SCAN+rVV10": 1.42, "LDA": 0.934, "HSE06": 1.888}, {"member": "0% strain", "note": "Its own record lists a doubt.", "r²SCAN+rVV10": 1.385, "LDA": 0.915, "HSE06": 1.845}, {"member": "+2% strain", "note": "Its own record lists a doubt.", "r²SCAN+rVV10": 1.286, "LDA": 0.838, "HSE06": 1.736}, {"member": "+4% strain", "r²SCAN+rVV10": 1.057, "LDA": 0.679, "HSE06": 1.556}], "agreement": {"margin": 0.02, "all methods": {"on_each_member's_sign": {"agree": 5, "disagree": 0}, "on_each_pair's_order": {"agree": 8, "disagree": 0}}, "LDA against r²SCAN+rVV10": {"on_each_member's_sign": {"agree": 5, "disagree": 0}, "on_each_pair's_order": {"agree": 9, "disagree": 0, "too_close_to_tell": 1}, "mean_difference": -0.456, "mean_absolute_difference_as_percent_of_the_mean_size": 35.1, "mean_absolute_difference_in_changes_between_members_as_percent_of_their_mean_size": 34.2}, "HSE06 against r²SCAN+rVV10": {"on_each_member's_sign": {"agree": 5, "disagree": 0}, "on_each_pair's_order": {"agree": 9, "disagree": 0, "too_close_to_tell": 1}, "mean_difference": 0.471, "mean_absolute_difference_as_percent_of_the_mean_size": 36.1, "mean_absolute_difference_in_changes_between_members_as_percent_of_their_mean_size": 13.8}}}, {"quantity": "a lone shear wall's width in the continuum model, in nm", "methods_and_checks": ["Plane-wave PAW DFT in VASP, for free-standing layers with static nuclei, each in its method's own structure. Any values in HSE06 or the RPA are instead single points on the r²SCAN+rVV10 structures. Each layer's type of structure is assumed, and it may never have been made in that form. r²SCAN+rVV10's steps are 10% off measured ones in bilayers and 20% in thicker stacks, for BN and dichalcogenides. It puts MoS₂'s above those of WS₂, MoSe₂ and WSe₂, where the one study of all four puts it lowest. Barriers, binding energies and gaps weren't checked against measurements, and the one wall's width that was is 51% too large. "], "members": [{"member": "−4% strain", "note": "Its own record lists a doubt.", "r²SCAN+rVV10": 4.2, "LDA": 4.01}, {"member": "−2% strain", "note": "Its own record lists a doubt.", "r²SCAN+rVV10": 3.84, "LDA": 3.66}, {"member": "0% strain", "note": "Its own record lists a doubt.", "r²SCAN+rVV10": 3.68, "LDA": 3.41}, {"member": "+2% strain", "note": "Its own record lists a doubt.", "r²SCAN+rVV10": 3.25, "LDA": 3.12}, {"member": "+4% strain", "r²SCAN+rVV10": 2.89, "LDA": 2.71}], "agreement": {"margin": 0.05, "all methods": {"on_each_member's_sign": {"agree": 5, "disagree": 0}, "on_each_pair's_order": {"agree": 10, "disagree": 0}}, "LDA against r²SCAN+rVV10": {"on_each_member's_sign": {"agree": 5, "disagree": 0}, "on_each_pair's_order": {"agree": 10, "disagree": 0}, "mean_difference": -0.19, "mean_absolute_difference_as_percent_of_the_mean_size": 5.3, "mean_absolute_difference_in_changes_between_members_as_percent_of_their_mean_size": 9.0}}}]}